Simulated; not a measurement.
{"formula": "Zn2Sn2SbP3", "space_group": "C2", "property": "Seebeck coefficient against doping and temperature", "of": {"carriers": "electrons"}, "method": {"name": "Boltzmann equation at a constant relaxation time, on HSE06's bands with spin–orbit coupling, as our own script fitted them to its levels and r²SCAN's", "program": "The DFT code and BoltzTraP2 26.3.1", "known_error": "In our tests on 16 doped crystals with gaps under 1 eV in r²SCAN, it missed 66 measured coefficients by 20 μV/K in the median, and nine in ten by under 70."}, "notes": ["BoltzTraP2 interpolated the bands from 477 k-points that symmetry leaves distinct, and misses further points near the edges by about 1 meV.", "Each mass is that of one parabolic band with as many electrons and the same conductivity or Seebeck coefficient.", "The values without an axis are for grains of all orientations side by side. In so low a symmetry the axes are the conductivity's principal ones, which are found anew at each doping and temperature.", "While one sign of carrier conducts, the coefficient depends on how the relaxation time changes with energy, and not on its length. The second set of values has scattering in proportion to the density of states, which in doped crystals missed measurements by more, nearly always falling short, and sometimes had the wrong sign.", "Doping only moves the Fermi level in the static crystal's bands, which is crude at 10²¹ per cm³. Phonon drag and polarons are left out, and whether the crystal can be so doped or so heated isn't calculated.", "The remaining notes are on the crystal's structure and ground state.", "Without spin–orbit coupling, a narrow gap in r²SCAN+rVV10 of a compound of Sb, Te, Hg or Tl can be too wide as well as too narrow."], "caution": "Some of these results are doubtful; see the notes after them.", "structure": {"cell": {"a": 12.957, "b": 5.784, "c": 5.799, "beta": 116.56}, "sites": [["Zn", "4c", 0.1353, 0, 0.8619], ["Sn", "4c", 0.1284, 0.5349, 0.3912], ["Sb", "2a", 0, 0.2332, 0], ["P", "2b", 0, 0.7947, 0.5], ["P", "4c", 0.25, 0.2703, 0.7678]], "relaxed_in": "r²SCAN+rVV10", "starting_structure": "a calculated one from the Open Quantum Materials Database"}, "values": {"net_doping_per_cm3": [1e+18, 1e+19, 1e+20, 1e+21], "seebeck_coefficient_microvolt_per_K": {"300 K": [-217, -93, -62, null], "600 K": [-359, -205, -126, null], "900 K": [-488, -311, -189, null]}, "seebeck_coefficient_with_scattering_by_density_of_states_microvolt_per_K": {"300 K": [-158, -15, -5, null], "600 K": [-247, -74, 1, null], "900 K": [-328, -143, -18, null]}, "seebeck_coefficient_by_axis_microvolt_per_K": {"best conducting": {"300 K": [-217, -94, -63, null], "600 K": [-361, -207, -128, null], "900 K": [-491, -314, -191, null]}, "second": {"300 K": [-217, -94, -63, null], "600 K": [-362, -208, -130, null], "900 K": [-494, -317, -195, null]}, "third": {"300 K": [-217, -91, -57, null], "600 K": [-354, -198, -118, null], "900 K": [-478, -299, -177, null]}}, "conductivity_over_relaxation_time_1e18_per_ohm_m_s": {"300 K": [0.23, 1.9, 12, null], "600 K": [0.18, 1.6, 11, null], "900 K": [0.13, 1.2, 9.7, null]}, "conductivity_over_relaxation_time_by_axis_1e18_per_ohm_m_s": {"best conducting": {"300 K": [0.26, 2.1, 14, null], "600 K": [0.2, 1.8, 13, null], "900 K": [0.15, 1.4, 11, null]}, "second": {"300 K": [0.23, 1.9, 12, null], "600 K": [0.18, 1.6, 11, null], "900 K": [0.14, 1.3, 10, null]}, "third": {"300 K": [0.2, 1.6, 9.5, null], "600 K": [0.15, 1.3, 8.6, null], "900 K": [0.11, 1.0, 7.5, null]}}, "undoped_seebeck_coefficient_microvolt_per_K": {"600 K": -376, "900 K": -229}, "undoped_seebeck_coefficient_with_scattering_by_density_of_states_microvolt_per_K": {"600 K": -776, "900 K": -508}, "undoped_seebeck_coefficient_by_axis_microvolt_per_K": {"best conducting": {"600 K": -160, "900 K": -106}, "second": {"600 K": -443, "900 K": -264}, "third": {"600 K": -689, "900 K": -403}}, "undoped_conductivity_over_relaxation_time_1e18_per_ohm_m_s": {"600 K": 0.00015, "900 K": 0.0079}, "undoped_conductivity_over_relaxation_time_by_axis_1e18_per_ohm_m_s": {"best conducting": {"600 K": 0.00019, "900 K": 0.01}, "second": {"600 K": 0.00014, "900 K": 0.0079}, "third": {"600 K": 0.0001, "900 K": 0.0056}}, "undoped_carriers_of_each_sign_per_cm3": {"600 K": 570000000000000.0, "900 K": 4e+16}, "fermi_level_above_the_conduction_band_bottom_eV": {"300 K": [0.01, 0.13, 0.3, null], "600 K": [-0.06, 0.08, 0.27, null], "900 K": [-0.19, 0.0, 0.22, null]}, "conductivity_mass_in_electron_masses": {"300 K": [0.12, 0.15, 0.24, null], "600 K": [0.16, 0.18, 0.26, null], "900 K": [0.21, 0.23, 0.29, null]}, "seebeck_mass_in_electron_masses": {"300 K": [0.11, 0.15, 0.45, null], "600 K": [0.18, 0.23, 0.52, null], "900 K": [0.32, 0.37, 0.63, null]}, "highest_power_factor_over_relaxation_time_1e10_W_per_m_K2_s": {"300 K": 9.4, "600 K": 37, "900 K": 73}, "doping_at_that_power_factor_per_cm3": {"300 K": 6e+20, "600 K": 7e+20, "900 K": 9e+20}, "seebeck_coefficient_at_that_power_factor_microvolt_per_K": {"300 K": -45, "600 K": -86, "900 K": -114}, "with_a_coefficient_of_at_least_100_microvolt_per_K": {"highest_power_factor_over_relaxation_time_1e10_W_per_m_K2_s": {"300 K": 1.4, "600 K": 26}, "doping_at_that_power_factor_per_cm3": {"300 K": 7e+18, "600 K": 3e+20}, "seebeck_coefficient_at_that_power_factor_microvolt_per_K": {"300 K": -100, "600 K": -101}}, "gap_of_these_bands_eV": 1.0}, "ground_state": {"method": "r²SCAN+rVV10", "program": "dft", "energy_above_hull_meV_per_atom": 32, "magnetic_order": "none"}, "notes_on_the_results": {"notes": ["The bands are r²SCAN's, corrected by a fit to HSE06's own levels at 48 k-points. Near the edges the fit misses a point that is left out of it by about 3 meV, on average.", "The bands have a gap of 1.00 eV, against a gap of 0.64 eV in r²SCAN with spin–orbit coupling. HSE06 was made self-consistent on a thin k-mesh, which can widen a narrow gap by about 0.05 eV.", "Within 0.3 eV of their bottom, the conduction bands have minima at Γ (one valley) and at the zone-boundary point k = (0.5, 0.5, −0.5) (2 valleys, 0.17 eV higher). Here k is in the reciprocal axes of the conventional cell. Valleys with a barrier of under 15 meV between them count as one.", "The undoped values hang on the gap, and the coefficient above all on the assumption that electrons and holes have the same relaxation time. At 600 and 900 K they hold only for a perfect crystal, since a real one's defects can outnumber so few carriers. At 600 K the coefficient can be tens of μV/K off, since the sums count no state over 18 kT from the Fermi level. At 300 K the gap is too wide for the sums to give them.", "A null Seebeck coefficient at one doping is where the Fermi level would lie over 0.5 eV beyond the gap, which wasn't calculated.", "The highest power factor is sought among the dopings of 10¹⁷ to 10²¹ per cm³ that give the coefficient the carriers' own sign, and leave the Fermi level within 0.5 eV of the gap. At 300, 600 and 900 K it is still rising at one of those limits. At 300 and 600 K its coefficient is under 100 μV/K in size, so the carriers' own conduction of heat would leave a poor thermoelectric."]}, "run_times": {"this_property": ["r²SCAN single point, 2 runs (8 atoms): 7 s (48 k-points) and 11 s (200 k-points) on 4 vCPUs (AMD EPYC).", "r²SCAN single point with band energies (8 atoms, 128 k-points, bands at 194 k-points): 10 s on 16 vCPUs (AMD EPYC).", "r²SCAN single point with band energies (8 atoms, 128 k-points, bands at 5 k-points): 9 s on 4 vCPUs (AMD EPYC).", "r²SCAN+SOC single point with band energies, 7 runs (8 atoms, 96 k-points): from 14 s (bands at 10 k-points) to 52 s (bands at 101 k-points) on 16 vCPUs, summing to 4.4 min.", "Gaussian-process model of a hybrid's correction to the bands, 3 runs: 2 to 4 s each on 4 vCPUs (AMD EPYC), summing to 9 s.", "HSE06+SOC single point with band energies, 2 runs (8 atoms, 3×3×3 k-mesh, light settings): 2.9 min (bands at 17 k-points) and 3.1 min (bands at 21 k-points) on 16 vCPUs (AMD EPYC).", "BoltzTraP2, band interpolation and Boltzmann transport (8 atoms, 14 bands, 477 irreducible k-points): 26 s on 4 vCPUs (AMD EPYC).", "BoltzTraP2, band interpolation and search for valleys (8 atoms, 14 bands, 477 irreducible k-points): 22 s on 4 vCPUs (AMD EPYC).", "Together these used 2.9 vCPU-hours."]}}